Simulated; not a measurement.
{"formula": "Ca2AgBiS4", "space_group": "Fmm2", "property": "phonon spectrum", "method": {"name": "harmonic phonons by finite displacements in r²SCAN", "program": "Our DFT code for the forces and phonopy 4.13 for the interpolation, with our own scripts for the force constants and sums", "known_error": "In our tests of r²SCAN, 11 of 136 crystals with a measured structure had an imaginary mode, and in 7 crystals whose lowest mode was at 20i to 73i cm⁻¹, VASP's lay within 9 cm⁻¹ of it."}, "notes": ["The force constants are from frozen waves at 5 distinct wavevectors, on a superlattice that is at least 11 Å across.", "The LO–TO splitting is from Born charges and ε∞ found by perturbation theory in our DFT code with r²SCAN.", "The optical frequencies at Γ are without the shift of the longitudinal modes.", "The zone's boundary is listed only where a wave doubles the cell.", "The dispersion's lines are in the reciprocal axes of the conventional cell, and run from Γ up to the wave that doubles the primitive cell. A point with * is interpolated, which is least sure for the lowest branches, and can make a real mode imaginary. At ζ = 0 the longitudinal modes have their shift for that direction.", "A negative frequency is an imaginary one.", "Wavevectors q are in the reciprocal axes of the conventional cell.", "The vibrations are calculated without spin–orbit coupling, which can shift them with such heavy atoms.", "The remaining notes are on the crystal's structure and ground state.", "The ground state's two gaps alone don't show whether spin–orbit coupling has inverted the bands.", "r²SCAN puts Cu's and Ag's filled d levels too high, so such a compound's gap is typically 0.6 to 1.1 eV too narrow, and can close.", "With spin–orbit coupling a gap in r²SCAN is usually too narrow, unless the bands are inverted, so it needn't be nearer the real one than the gap without."], "caution": "Some of these results are doubtful; see the notes after them.", "structure": {"cell": {"a": 8.003, "b": 11.466, "c": 8.03}, "sites": [["Ag", "4a", 0, 0, 0], ["Ca", "8b", 0.25, 0.25, 0.2178], ["Bi", "4a", 0, 0, 0.4846], ["S", "8c", 0, 0.2459, 0.4687], ["S", "8d", 0.2394, 0, 0.7117]], "relaxed_in": "r²SCAN", "starting_structure": "a calculated one from the Alexandria database"}, "values": {"has_imaginary_modes": true, "most_imaginary_frequency_cm-1": -47, "most_imaginary_at": "q = (0, 0, 1)", "highest_frequency_cm-1": 302, "optical_frequencies_at_gamma_cm-1": [25, 44, 46, 75, 79, 106, 135, 143, 153, 154, 164, 166, 179, 186, 219, 220, 241, 241, 242, 256, 256], "highest_longitudinal_frequency_at_gamma_cm-1": 302, "frequencies_at_zone_boundary_cm-1": {"q = (0, 0, 1)": [-47, 18, 46, 69, 82, 92, 98, 112, 150, 159, 161, 161, 186, 200, 205, 207, 218, 235, 243, 250, 260, 263, 267, 300], "q = (1, 0, 0)": [-46, 19, 46, 71, 85, 87, 100, 111, 149, 160, 160, 161, 188, 200, 205, 208, 221, 233, 243, 250, 254, 267, 268, 300], "q = (0, 1, 0)": [18, 35, 36, 51, 52, 72, 73, 78, 98, 131, 136, 144, 149, 150, 176, 178, 200, 232, 240, 242, 249, 251, 256, 256], "q = (1/2, 1/2, 1/2)": [33, 39, 44, 52, 63, 83, 99, 120, 122, 137, 144, 161, 172, 182, 193, 205, 215, 220, 223, 249, 250, 260, 265, 292]}, "dispersion_cm-1": {"(ζ, 0, 0)": {"ζ = 0": [0, 0, 0, 25, 44, 49, 78, 79, 106, 143, 153, 154, 161, 166, 172, 186, 207, 219, 220, 241, 242, 256, 256, 302], "ζ = 1/4*": [21, 24, 32, 38, 52, 53, 86, 102, 102, 139, 157, 159, 162, 176, 179, 190, 218, 220, 227, 241, 241, 251, 256, 301], "ζ = 1/2*": [28, 31, 48, 51, 68, 72, 99, 104, 123, 152, 161, 163, 167, 184, 201, 209, 216, 231, 237, 239, 242, 249, 260, 298], "ζ = 3/4*": [-16, 24, 45, 66, 82, 86, 98, 104, 139, 155, 161, 163, 187, 201, 209, 211, 219, 226, 236, 244, 249, 266, 269, 296], "ζ = 1": [-46, 19, 46, 71, 85, 87, 100, 111, 149, 160, 160, 161, 188, 200, 205, 208, 221, 233, 243, 250, 254, 267, 268, 300]}, "(0, ζ, 0)": {"ζ = 0": [0, 0, 0, 43, 44, 46, 75, 79, 116, 135, 143, 153, 155, 164, 179, 186, 219, 220, 220, 241, 242, 255, 256, 290], "ζ = 1/4*": [15, 16, 30, 43, 44, 47, 74, 79, 123, 134, 142, 151, 154, 159, 174, 183, 203, 224, 234, 241, 242, 256, 256, 287], "ζ = 1/2*": [27, 28, 33, 46, 48, 57, 74, 77, 130, 136, 138, 144, 148, 155, 170, 174, 197, 229, 240, 241, 242, 256, 256, 278], "ζ = 3/4*": [24, 33, 34, 50, 50, 70, 73, 76, 109, 132, 137, 145, 148, 156, 170, 176, 199, 232, 240, 242, 243, 256, 256, 264], "ζ = 1": [18, 35, 36, 51, 52, 72, 73, 78, 98, 131, 136, 144, 149, 150, 176, 178, 200, 232, 240, 242, 249, 251, 256, 256]}, "(0, 0, ζ)": {"ζ = 0": [0, 0, 0, 25, 45, 46, 75, 80, 106, 135, 153, 154, 164, 164, 166, 179, 203, 220, 224, 241, 241, 256, 256, 302], "ζ = 1/4*": [-19, 20, 39, 45, 54, 56, 83, 102, 105, 139, 154, 155, 163, 167, 176, 186, 210, 218, 230, 238, 240, 253, 256, 302], "ζ = 1/2*": [-8, 20, 46, 59, 72, 77, 103, 105, 126, 151, 151, 157, 170, 178, 196, 212, 217, 219, 231, 238, 247, 250, 260, 300], "ζ = 3/4*": [-31, 16, 46, 66, 82, 92, 96, 109, 143, 149, 159, 160, 185, 204, 205, 210, 215, 225, 236, 247, 252, 265, 265, 298], "ζ = 1": [-47, 18, 46, 69, 82, 92, 98, 112, 150, 159, 161, 161, 186, 200, 205, 207, 218, 235, 243, 250, 260, 263, 267, 300]}}, "density_of_states": {"bin_width_cm-1": 20, "percent_of_modes": [1, 7, 7, 7, 5, 6, 6, 9, 7, 6, 9, 11, 10, 5, 4, 0], "percent_imaginary": 0.8}, "mean_frequency_cm-1": null, "zero_point_energy_meV_per_atom": null, "vibrational_entropy_J_per_K_mol_atoms": null, "isochoric_heat_capacity_J_per_K_mol_atoms": null}, "ground_state": {"method": "r²SCAN", "program": "our DFT code", "energy_above_hull_meV_per_atom": 13, "magnetic_order": "none"}, "notes_on_the_results": {"notes": ["There are imaginary modes at 2 of the 5 wavevectors that were calculated. The lowest calculated mode is 47i cm⁻¹ at the zone-boundary point q = (0, 0, 1). It has 60% of its kinetic energy on S and 36% on Ag. S moves furthest. So the crystal would distort at 0 K, unless zero-point motion prevents it. Heat can make such a structure stable, which harmonic phonons can't show.", "The sums over the modes don't count as values, since they need every mode to be real. With every imaginary mode, which is 0.8% of all, taken as a real one of the same size, the sums over the zone give a mean frequency of 158 cm⁻¹, a zero-point energy of 29.5 meV per atom, and at 298 K an entropy of 37.2 and a heat capacity of 23.5 J/(K·mol of atoms)."]}, "run_times": {"this_property": ["Our DFT code, r²SCAN single point (8 atoms, 288 k-points): 33 s on 4 vCPUs (AMD EPYC).", "Our DFT code, r²SCAN single point, 62 runs: from 12 s (8 atoms, 288 k-points) to 29 s (16 atoms, 144 k-points) on 16 vCPUs (AMD EPYC), summing to 23 min.", "Our DFT code, r²SCAN DFPT permittivity and Born charges with their ground state (8 atoms, 128 k-points, 9×9×9 k-mesh for the density and further k-points of its own for the field's response): 1.8 min on 16 vCPUs (AMD EPYC).", "phonopy, phonon spectrum and thermal properties from given force constants (8 atoms): 3 s on 4 vCPUs (AMD EPYC).", "phonopy, phonon density of states from given force constants (8 atoms): 2 s on 4 vCPUs (AMD EPYC).", "phonopy, phonon dispersion from given force constants (8 atoms): 2 s on 4 vCPUs (AMD EPYC).", "Together these used 6.6 vCPU-hours."]}}